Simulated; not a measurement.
{"formula": "InGaSe3", "space_group": "P2_1/m", "property": "refractive index and optical absorption", "method": {"name": "r²SCAN+rVV10 by independent particles, moved to HSE06's gap, without excitons, local fields, phonons or spin–orbit coupling", "program": "dft", "known_error": "In our tests on 54 crystals with direct gaps over 1.2 eV, it missed the refractive index measured below the gap by 3% on average, while Abbe numbers were about a quarter too high, and absorption near the edge was often only half the measured."}, "notes": ["Local fields would lower the index and the absorption most for light polarised perpendicular to its layers. In our tests on four layered semiconductors, that index less the one within the layers was 0.2 to 0.6 too high, so a large birefringence may be half the real one, and a small one many times too small or of the wrong sign.", "The onsets share the error of HSE06's gap. In our tests on 150 semiconductors to which it gave 1 to 4 eV, HSE06 missed the measured gap by 0.3 eV on average, and was up to about 1 eV too narrow in ionic ones.", "Coordinates of k are in the reciprocal axes of the conventional cell.", "The remaining notes are on the crystal's structure and ground state.", "The gap in r²SCAN+rVV10 is typically 20 to 30% too narrow, by our tests."], "caution": "Some of these results are doubtful; see the notes after them.", "values": {"refractive_index_at_long_wavelengths": 2.72, "electronic_permittivity": 7.4, "refractive_index_at_589_nm": 3.06, "refractive_index_at_589_nm_by_polarisation": {"along c": 2.97, "along b": 3.05, "perpendicular to the bc plane": 3.14}, "birefringence_at_long_wavelengths": 0.157, "birefringence_at_589_nm": 0.169, "abbe_number": null, "onset_of_direct_absorption_at_1_per_μm_eV": 2.31, "onset_above_band_gap_eV": 0.42, "onset_of_direct_absorption_at_10_per_μm_eV": 2.73, "direct_absorption_at_589_nm_per_μm": 0.48, "efficiency_of_an_ideal_solar_cell_0.5_μm_thick_by_direct_absorption_percent": 15.3}, "structure": {"cell": {"a": 6.523, "b": 3.872, "c": 11.259, "beta": 111.52}, "sites": [["In", "2e", 0.1212, 0.25, 0.1753], ["Ga", "2e", 0.3942, 0.25, 0.7408], ["Se", "2e", 0.0149, 0.25, 0.706], ["Se", "2e", 0.4692, 0.75, 0.6322], ["Se", "2e", 0.7192, 0.25, -0.0564]], "relaxed_in": "r²SCAN+rVV10", "starting_structure": "a calculated one from the Alexandria database"}, "ground_state": {"method": "r²SCAN+rVV10", "program": "dft", "energy_above_hull_meV_per_atom": 47, "magnetic_order": "none"}, "notes_on_the_results": {"notes": ["Every transition is moved up by 0.42 eV, which makes the least direct gap 1.95 eV, as in HSE06. The band gap in HSE06 is 1.89 eV, and without phonons nothing is absorbed between the two.", "The transition across r²SCAN+rVV10's least direct gap, at a point near k = (0.34, 0, 0.2), is weak: its Kane energy 2|p|²/m is 0.04 eV, as a mean over polarisations. The first transition at that point whose mean Kane energy is 1 eV or more lies 0.83 eV higher.", "Direct absorption that is under 1 per μm, but can still matter in a thick piece, begins at the least direct gap of 1.95 eV.", "Some polarisation reaches 1 per μm at 2.07 eV, and at 2.46 eV all of them do, a spread of 0.39 eV. The first polarisation lies along b and the last along b, 0° apart. In between, the strongest absorption falls back to 1.7 per μm, at 2.34 eV.", "Up to 9 eV, the mean ε₂, smoothed by 0.1 eV, has a peak of 11 at 5.6 eV.", "Light of 589 nm lies above the direct gap, so the index there is the real part of a complex one, which we haven't tested and which can change fast with the wavelength. The mean index rises by 0.3845 from 656 to 486 nm, for an Abbe number of 5.4, which doesn't count, since the crystal absorbs at or near those wavelengths.", "Sunlight (AM1.5G) offers 17.3 mA/cm² above the band gap of 1.89 eV, of which a film 500 nm thick on a mirror, with no reflection at its front, absorbs 10.5 by direct transitions. With only the radiative loss of a perfect absorber with that gap, a film's efficiency would be 15.3%.", "The remaining notes are on the crystal's structure and ground state.", "The crystal's relaxation moved far from the starting structure.", "The crystal lies 47 meV per atom above another structure of this formula, one from the Materials Project in space group P6_1."]}, "run_times": {"this_property": ["HSE06 single point with band energies (10 atoms, 60 k-points, bands at 10 k-points): 45 s on 16 vCPUs (Intel Xeon).", "r²SCAN+rVV10 single point with independent-particle optics (10 atoms, 60 k-points, 122 bands, k·p interpolation between the k-points): 1.9 min on 4 vCPUs (Intel Xeon).", "r²SCAN+rVV10 single point with independent-particle optics (10 atoms, 60 k-points, 1 k-point for the optics, 19 empty bands): 55 s on 4 vCPUs (Intel Xeon).", "Together these used 23 vCPU-minutes."]}}